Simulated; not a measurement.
{"formula": "RhPt9Al2", "space_group": "P4/mmm", "property": "plasma frequency and Fermi velocity", "method": {"name": "r²SCAN", "program": "The DFT code and BoltzTraP2 26.3.1", "known_error": "In our tests on 28 metals, its plasma frequencies missed the measured ones by 13% in the median and were mostly too high, most of all in the magnets Fe and FeSn, at 1.7 and 2.6 times the measured."}, "notes": ["BoltzTraP2 interpolated the bands from 1836 irreducible k-points. The sums over the Fermi surface are at 300 K, without spin–orbit coupling. The plasma frequency is Drude's, unscreened. All electrons are taken to have one mean free path λ, which isn't calculated. Correlations that make electrons heavier are left out.", "These are the figures of the magnetic order that is given, and can change much with that order.", "The remaining notes are on the crystal's structure and ground state.", "The magnetic orders were compared without spin–orbit coupling, which is strong on Rh, and can change which is lowest.", "r²SCAN can give a metal moments that are too large, or that the real one lacks, and can choose the wrong order."], "caution": "The crystal's structure or ground state is in some doubt; see the notes after the results.", "values": {"plasma_frequency_eV": 4.01, "rms_fermi_velocity_1e5_m_per_s": 3.19, "resistivity_times_mean_free_path_1e-16_ohm_m2": 11.1, "lowest_plasma_frequency_eV": 3.28, "highest_plasma_frequency_eV": 4.32, "resistivity_times_mean_free_path_along_best_axis_1e-16_ohm_m2": 9.85, "resistivity_times_mean_free_path_along_worst_axis_1e-16_ohm_m2": 15.0, "spin_polarisation_of_current_percent": 6}, "structure": {"cell": {"a": 3.905, "c": 11.678}, "sites": [["Rh", "1a", 0, 0, 0], ["Pt", "1c", 0.5, 0.5, 0], ["Pt", "2e", 0, 0.5, 0.5], ["Pt", "2h", 0.5, 0.5, 0.3348], ["Pt", "4i", 0, 0.5, 0.1695], ["Al", "2g", 0, 0, 0.3336]], "relaxed_in": "r²SCAN", "starting_structure": "a calculated one from the Alexandria database"}, "ground_state": {"method": "r²SCAN", "program": "dft", "energy_above_hull_meV_per_atom": 31, "magnetic_order": "ferromagnetic", "kind_of_order_is_decided_in_this_method": false}, "notes_on_the_results": {"notes": ["The plasma frequency is 4.32 eV in the ab plane and 3.28 along c, with a root mean square of 4.01.", "The resistivity times λ is 9.85 × 10⁻¹⁶ Ω m² in the ab plane and 15.0 along c, with a harmonic mean of 11.1.", "The mean plasma frequency is 2.92 eV for the majority spin and 2.75 eV for the minority spin, which add in squares. In these sums the two spins have 0.38 and 0.52 states per eV and atom, with root-mean-square velocities of 3.58 and 2.87 × 10⁵ m/s. With one relaxation time, the current's spin polarisation is 6%, in favour of the majority spin.", "The remaining notes are on the crystal's structure and ground state.", "The magnetic order is undecided, since the lowest states are too close to rank with confidence."]}, "run_times": {"this_property": ["r²SCAN single point with band energies, 14 runs (12 atoms, 486 k-points, spin-polarised): from 18 s (bands at 126 k-points) to 48 s (bands at 380 k-points) on 16 vCPUs, summing to 8.4 min.", "BoltzTraP2, band interpolation and Boltzmann transport, 5 runs (12 atoms, 21 bands): from 11 s (126 irreducible k-points) to 46 s (1,836 irreducible k-points) on 4 vCPUs (AMD EPYC), summing to 1.7 min.", "Together these used 2.3 vCPU-hours."]}}